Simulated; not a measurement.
{"formula": "ScTeI", "space_group": "Pmmn", "property": "relaxed structure and formation energy", "method": {"name": "r²SCAN+rVV10", "program": "our DFT code", "known_error": "On layered crystals in our tests, it missed measured formation enthalpies by 0.08 eV per atom and volumes by 1.9% on average. Its competing phases and elements may have used any of our builds. Put on one zero, their energies agreed within 0.13 meV per atom in nine of ten, but about one magnetic run in fifty ended in another state."}, "notes": ["The values with spin–orbit coupling rest on a further run, with no atom moved. All the others leave it out. In our tests on six compounds, our DFT code and VASP differed by 0.01 eV per atom on average in the coupling's effect on the formation energy.", "The hull is built from a list of measured and predicted phases of these elements, in the same method. Most of those were relaxed by a learned potential and then loosely by DFT, which in a few left the potential's cell as it was.", "In our tests the cohesive energies of 22 transition metals missed by 0.4 eV per atom on average, and a compound carries its elements' errors in proportion.", "The formation energy is relative to hcp Sc (ferromagnetic in r²SCAN+rVV10, unlike the real metal; the moments lower that metal by about 40 meV per Sc atom), trigonal Te and solid I₂.", "Our list of phases has no other structure of this formula, so none was compared.", "With spin–orbit coupling a gap in r²SCAN+rVV10 is usually too narrow, so it needn't be nearer the real one than the gap without."], "caution": "Some of these results are doubtful; see the notes after them.", "structure": {"origin_choice": 2, "cell": {"a": 4.083, "b": 5.824, "c": 8.488}, "sites": [["Sc", "2a", 0.25, 0.25, 0.1288], ["Te", "2b", 0.25, 0.75, 0.1158], ["I", "2b", 0.25, 0.75, 0.6305]], "relaxed_in": "r²SCAN+rVV10", "before_relaxation": {"source": "a calculated one, made by putting other elements into a structure from the Materials Project or the Crystallography Open Database and relaxing it with the learned potential PET-OMat", "space_group": "Pmmn", "origin_choice": 2, "cell": {"a": 4.116, "b": 5.86, "c": 9.675}, "sites": [["Sc", "2a", 0.25, 0.25, 0.115], ["Te", "2b", 0.25, 0.75, 0.1005], ["I", "2b", 0.25, 0.75, 0.6724]]}}, "values": {"formation_energy_eV_per_atom": -1.434, "energy_above_hull_meV_per_atom": 5, "cohesive_energy_eV_per_atom": 4.16, "band_gap_eV": 0.95, "gap_is_direct": false, "least_direct_gap_eV": 0.97, "density_g_per_cm3": 4.93, "volume_Å3_per_atom": 33.64, "magnetic_order": "none", "formation_energy_with_spin_orbit_eV_per_atom": -1.421, "band_gap_with_spin_orbit_eV": 0.73, "least_direct_gap_with_spin_orbit_eV": 0.76, "dimensions_of_bonding": 2, "is_polar": false, "nearest_neighbours_Å": {"Sc–I": 2.89, "Sc–Te": 2.91}, "neighbours": {"Sc": "2 I at 2.89 Å and 4 Te at 2.91 Å [ScI₂Te₄ octahedron]", "Te": "4 Sc at 2.91 Å", "I": "2 Sc at 2.89 Å (90° apart)"}, "lowest_mixture_of_other_formulas": [{"formula": "Sc2Te3", "space_group": "Fddd", "share_of_atoms": 0.556, "formation_energy_eV_per_atom": -1.442, "structure_is_from": "the Materials Project"}, {"formula": "ScI3", "space_group": "R-3", "share_of_atoms": 0.444, "formation_energy_eV_per_atom": -1.437, "structure_is_by_analogy": true}], "energy_above_that_mixture_meV_per_atom": 5}, "notes_on_the_results": {"notes": ["DFT reaches this structure both by itself and after a learned potential has taken the relaxation's first steps. No distortion of lower symmetry was looked for, except any that an order of spins or orbitals brings, so the crystal may be unstable against one.", "Through its 4 Te and 2 I, Sc shares edges with 6 Sc, and corners with 2 Sc (Sc–Te–Sc 176°).", "The strongest bonds, judged by their lengths, form layers, and the shortest contact between those is I–I at 4.19 Å.", "No moments survive from a start with parallel spins.", "The band gap is indirect, from Γ to the zone-boundary point k = (0.5, 0, 0). The least direct gap lies at Γ. Here k is in the reciprocal axes of the conventional cell.", "At its size, the gap in r²SCAN+rVV10 is typically 20 to 40% too narrow, by our tests, and can be under half the real one."]}, "run_times": {"relaxation_and_ground_state": ["Our DFT code, r²SCAN+rVV10 single point, 5 runs (6 atoms): from 10 s (60 k-points) to 18 s (256 k-points) on 4 vCPUs (Intel Xeon), summing to 78 s.", "Our DFT code, r²SCAN+rVV10 relaxation, 4 runs (6 atoms): from 17 s (96 k-points, 3 steps) to 24 s (48 k-points, 8 steps) on 4 vCPUs (Intel Xeon), summing to 76 s.", "Our DFT code, r²SCAN+rVV10 relaxation (6 atoms, 210 k-points, 3 steps): 7 s on 16 vCPUs (AMD EPYC).", "Our DFT code, r²SCAN+rVV10 single point with band energies (6 atoms, 108 k-points, bands at 138 k-points): 7 s on 16 vCPUs (Intel Xeon).", "Our DFT code, r²SCAN+rVV10 single point with band energies (6 atoms, 108 k-points, bands at 8 k-points): 10 s on 4 vCPUs (Intel Xeon).", "Our DFT code, r²SCAN+rVV10+SOC single point with band energies, 2 runs (6 atoms, 60 k-points): 8 s (bands at 13 k-points) and 8 s (with a search for the band edges over many further k-points) on 16 vCPUs (Intel Xeon).", "Together these used 19 vCPU-minutes."]}}